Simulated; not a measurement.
{"formula": "Ca3Rh2Pt2Ge4", "space_group": "Immm", "property": "relaxed structure and formation energy", "method": {"name": "r²SCAN", "program": "our DFT code", "known_error": "On alloys and other crystals with few anions or none in our tests, it missed measured formation enthalpies by 0.05 eV per atom and volumes by 1.5% on average. Its competing phases and elements may have used any of our builds. Put on one zero, their energies agreed within 0.13 meV per atom in nine of ten, but about one magnetic run in fifty ended in another state."}, "notes": ["A learned potential took the relaxation's first steps, and DFT finished it. No distortion of lower symmetry was looked for, except any that an order of spins or orbitals brings, so the crystal may be unstable against one.", "The values with spin–orbit coupling rest on a further run, with no atom moved. All the others leave it out. In our tests on six compounds, our DFT code and VASP differed by 0.01 eV per atom on average in the coupling's effect on the formation energy.", "The hull is built from a list of measured and predicted phases of these elements, in the same method. Most of those were relaxed by a learned potential and then loosely by DFT, which in a few left the potential's cell as it was.", "In our tests the cohesive energies of 22 transition metals missed by 0.4 eV per atom on average, and a compound carries its elements' errors in proportion.", "The states at the Fermi level are averaged over about 0.1 eV.", "A label such as Ca1 counts that element's sites, in the structure's order.", "The formation energy is relative to fcc Ca, fcc Rh, fcc Pt and diamond Ge.", "Our list of phases has no other structure of this formula, so none was compared."], "structure": {"cell": {"a": 4.173, "b": 4.193, "c": 24.783}, "sites": [["Ca", "2a", 0, 0, 0], ["Ca", "4j", 0.5, 0, 0.3546], ["Rh", "4i", 0, 0, 0.2494], ["Pt", "4j", 0.5, 0, 0.0991], ["Ge", "4i", 0, 0, 0.4512], ["Ge", "4j", 0.5, 0, 0.1983]], "relaxed_in": "r²SCAN", "before_relaxation": {"source": "a guess, made by putting other elements into another crystal's structure, and relaxing or resizing it with learned potentials", "space_group": "Immm", "cell": {"a": 4.158, "b": 4.211, "c": 24.806}, "sites": [["Ca", "2a", 0, 0, 0], ["Ca", "4j", 0.5, 0, 0.3541], ["Rh", "4i", 0, 0, 0.2498], ["Pt", "4j", 0.5, 0, 0.0987], ["Ge", "4i", 0, 0, 0.4505], ["Ge", "4j", 0.5, 0, 0.1979]]}}, "values": {"formation_energy_eV_per_atom": -0.933, "energy_above_hull_meV_per_atom": 0, "cohesive_energy_eV_per_atom": 4.93, "band_gap_eV": 0.0, "states_at_fermi_level_per_eV_per_atom": 0.38, "unenhanced_sommerfeld_coefficient_mJ_per_K2_per_mol_of_atoms": 0.9, "density_g_per_cm3": 7.71, "volume_Å3_per_atom": 19.71, "magnetic_order": "none", "formation_energy_with_spin_orbit_eV_per_atom": -0.921, "band_gap_with_spin_orbit_eV": 0.0, "states_at_fermi_level_with_spin_orbit_per_eV_per_atom": 0.39, "dimensions_of_bonding": 3, "is_polar": false, "nearest_neighbours_Å": {"Ge–Ge": 2.42, "Pt–Ge": 2.44, "Rh–Ge": 2.44, "Ca–Pt": 3.17, "Ca–Ge": 3.18}, "neighbours": {"Ca1": "8 Ge at 3.20 Å and 4 Pt at 3.22 Å", "Ca2": "4 Pt at 3.17 Å, 6 Ge (2 at 3.18 and 4 at 3.24 Å) and 4 Rh (2 at 3.32 and 2 at 3.34 Å) [1 more Ge at 3.87 Å]", "Rh": "4 Ge (2 at 2.44 and 2 at 2.46 Å), 4 Rh at 2.96 Å and 4 Ca (2 at 3.32 and 2 at 3.34 Å)", "Pt": "3 Ge (2 at 2.44 and 1 at 2.46 Å) and 6 Ca (4 at 3.17 and 2 at 3.22 Å)", "Ge1": "1 Ge at 2.42 Å, 2 Pt at 2.44 Å and 6 Ca (2 at 3.18 and 4 at 3.20 Å)", "Ge2": "4 Rh (2 at 2.44 and 2 at 2.46 Å), 1 Pt at 2.46 Å and 4 Ca at 3.24 Å [1 more Ca at 3.87 Å]"}, "lowest_mixture_of_other_formulas": [{"formula": "CaPtGe", "space_group": "Pnma", "share_of_atoms": 0.545, "formation_energy_eV_per_atom": -0.979, "structure_is_from": "the Materials Project"}, {"formula": "CaRh2Ge2", "space_group": "I4/mmm", "share_of_atoms": 0.455, "formation_energy_eV_per_atom": -0.867, "structure_is_from": "the Materials Project"}], "energy_above_that_mixture_meV_per_atom": -5}, "notes_on_the_results": {"notes": ["The relaxed crystal is itself among the listed phases, one built by analogy with a form of La₃Rh₂Pt₂Ge₄.", "No lower state came from starting with parallel or opposed spins."]}, "run_times": {"relaxation_and_ground_state": ["The learned potential PET-MAD, first guess at the structure, which DFT may not use (11 atoms): 10 s on 4 vCPUs (Intel Xeon).", "Our DFT code, r²SCAN single point, 8 runs (11 atoms): from 25 s (144 k-points, light settings) to 68 s (144 k-points, spin-polarised, light settings) on 4 vCPUs (Intel Xeon), summing to 5.3 min.", "Our DFT code, r²SCAN single point, 4 runs (22 atoms, spin-polarised, light settings): from 12 s (72 k-points) to 55 s (100 k-points) on 16 vCPUs, summing to 1.7 min.", "Our DFT code, r²SCAN relaxation (11 atoms, 200 k-points, 5 steps): 16 s on 16 vCPUs (Intel Xeon).", "Our DFT code, r²SCAN single point with band energies (11 atoms, 200 k-points, bands at 174 k-points): 10 s on 16 vCPUs (AMD EPYC).", "Our DFT code, r²SCAN single point with density of states (11 atoms, 147 k-points, 1,176-point k-mesh for the density of states): 38 s on 16 vCPUs (Intel Xeon).", "Our DFT code, r²SCAN+SOC single point with density of states (11 atoms, 147 k-points, 1,176-point k-mesh for the density of states): 49 s on 16 vCPUs (Intel Xeon).", "Together these used 80 vCPU-minutes."]}}